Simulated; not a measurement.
{"defect": "interstitial H", "place": "1.4 Å into the amorphous SiO₂ from interface 1, 4H-SiC(11-20) under nitrided SiO₂", "stack": "nitrided SiO₂ on 4H-SiC(11-20)", "series": ["interstitial H in a stack of nitrided SiO₂ on 4H-SiC(11-20), by its depth at interface 1, 4H-SiC(11-20) under nitrided SiO₂"], "model": "The clean cell has 251 atoms and is 10.7 × 10.1 Å in the plane. It repeats 15 Å of 4H-SiC and 12 Å of amorphous SiO₂, with no vacuum. In the plane the 4H-SiC has r²SCAN's lattice constant (a = 3.078 Å). The film is one small, fully bonded network of about 2.3 g/cm³, which stands in for the glass. Each face has seven Si–O and one C–Si bonds to the film, with six threefold N atoms in place of C. The cell is one of 48 networks that were annealed by switching bonds under a model of springs, with four H atoms on chosen sorts of site. The learned potential PET-MAD relaxed the lowest, and r²SCAN chose among eight for a low energy, a clean gap, a small field in the channel and a usual density. The cell was aged until 47 anneals and pushes with PET-MAD proposed nothing that r²SCAN put 0.01 eV lower. r²SCAN then relaxed its atoms and its period. A real interface has many local structures, and this is only one.", "method": "Plane-wave PAW DFT in our DFT code, with waves that fade out about a cutoff of 510 eV and end at 561, the one k-point (¼, ¼, ¼) and 0.01 eV of Gaussian smearing. The meta-GGA r²SCAN and the screened hybrid HSE06 each relaxed all the atoms, at a fixed lattice. The learned potential PET-MAD, which knows no charge, relaxed 74 starts near this site and proposed 27 forms. Rough neutral single points, and then the relaxed states' orbitals, suggested which charges could be stable with the Fermi level between about -1.6 and 4.7 eV on HSE06's scale below. No charge past ±4 was tried, nor past ±2 in a cell that differs from the clean one only by an O atom or an added H. r²SCAN relaxed the likeliest forms, and some that were built by rule, with the charge +1, 0 or −1. In each charge that it held, it also relaxed any new form among the lowest two that another learned potential found from those forms and 32 or more distortions. That search had two rounds, whose starts and forms are counted together, repeats included. The second had more and other distortions, and handed up to twice as many forms to r²SCAN. HSE06 relaxed the lowest of them and further starts, with the charge +1, 0 or −1. Each charge's lowest state was then solved again, in every functional, with a free spin and a search for lower electronic states. A charge counts only if it stays at the defect. Its periodic images are removed by this study's own solution of Komsa and Pasquarello's model, with a Gaussian charge and a fitted dipole between layers of calculated permittivity, lined up at the far atoms. As a check, HSE06 relaxed each state again in a cell of twice the area, without that search. A layer's band edges are calculated apart, in the same functional on a k-mesh, and lined up by the potential at its inner atoms. They are the bulk material's, and lack a thin layer's confinement, though a monolayer's are those of the lone sheet. A crystal's have r²SCAN's shift from spin–orbit coupling, which nothing else has, and a glass's lie in the tails of its bands. No energy has vibrations or temperature.", "known_errors": "Against 10 measured levels of dangling bonds at Si and SiC under SiO₂, HSE06 was 0.58 eV off on average (28% of the gap). That failed our check, as it did no better between like cases than predicting no change. On Si its +1/0 levels were on average 0.31 eV too low (28%), and its 0/−1 levels 0.13 eV too high (12%). On SiC those of a C adatom over a second-layer C, which may not be the measured centre, were 2.01 eV too high (62%). On the hollow site, which was tried afterwards, its +1/0 level was 0.43 eV too low (13%), and its 0/−1 level 0.92 eV too high (28%). Against 46 measured levels of main-group defects in bulk crystals, placed in the middle of such stacks' channels, HSE06 gave a value for 43, and was 0.13 eV off on average (7% of the gap). That missed our marks, but beat predicting no change between like cases. Against 24 measured levels of transition metals placed likewise, HSE06 was 0.18 eV off on average (13% of the gap). That passed our check. Against 9 measured levels in insulators, which are less surely assigned, HSE06 gave a value for 7, and was 0.54 eV off on average (8% of the insulator's calculated gap), mostly too low. That missed our marks, but beat predicting no change between like cases. Against 36 measured valence offsets at insulators, HSE06 was 0.73 eV off on average (36% of their size), mostly too low. That missed our marks, but beat predicting no change between like cases. HSE06's isotropic hyperfine couplings were a median of 22% from 9 measured ones. That missed our marks, but beat predicting no change between like cases. A 4×4 k-mesh moved r²SCAN's formation energies of seven defects by up to 0.03 eV (about 1%) in a stack on Si that is 12 Å wide, and a Si vacancy's by 0.18 eV (about 5%) in one of 11 Å. The search for forms had one round unless the method says two, and it can miss a lower one, above all in a glass. After one round, a harder search put some charge over 0.1 eV lower in r²SCAN in 18 of 70 random defects, by 0.55 eV on average (19% of those formation energies) and up to 1.3. After two, a third round did so in 8 of 50 others, by 0.47 eV on average (23% of those formation energies) and up to 1.0. A state with fewer than two unpaired electrons had our DFT code's light search for lower electronic states, and its standard one lowered none of 180 such states. In 139 defects, VASP's r²SCAN levels on the same structures differed by 0.02 eV on average (0.8% of the first layer's HSE06 gap).", "notes": ["In charge 0 and −1 the atoms ended in different forms in HSE06 and r²SCAN, so part of their difference is one of structure.", "In HSE06's charge 0 the H is no atom or hydride, but still a proton on an anion, and each electron beyond charge +1 lies on the stack's own atoms beside it.", "The defect may have further levels in its own layer's wider gap, since a charge whose orbital lies in the bands of 4H-SiC can't be kept on it here.", "In charge +1 it lies 0.0 Å into the amorphous SiO₂ from interface 1, 4H-SiC(11-20) under nitrided SiO₂.", "At a level outside the gap of 4H-SiC, one of the two charges would in time give its carrier to those bands. It stays at the defect here, since this thin cell's gap is wider or its own atoms hold it."], "conventions": "Edges, levels and orbitals count from each functional's own valence edge of 4H-SiC, where that layer comes nearest to the defect. A formation energy has the Fermi level there, and exchanges atoms with H₂ molecules. Atoms keep their numbers in the clean stack. The near atoms' places count from the defect's centre, with z across the layers. Each is at its periodic image nearest that, so a bond may cross the cell's edge. An IAO charge is an atom's charge in our DFT code's intrinsic atomic orbitals. A distortion includes any shift of whole layers against each other, which so small a cell can exaggerate.", "band_edges_eV": {"HSE06": {"4H-SiC": {"valence": 0.0, "conduction": 3.13}, "amorphous SiO₂": {"valence": -2.54, "conduction": 4.93}}, "HISS": {"4H-SiC": {"valence": 0.0, "conduction": 3.67}, "amorphous SiO₂": {"valence": -2.92, "conduction": 5.62}}, "TASK": {"4H-SiC": {"valence": 0.0, "conduction": 2.96}, "amorphous SiO₂": {"valence": -2.37, "conduction": 6.12}}, "r²SCAN": {"4H-SiC": {"valence": 0.0, "conduction": 2.6}, "amorphous SiO₂": {"valence": -2.13, "conduction": 4.24}}, "G₀W₀ from HSE06, in the bulk crystal, on HSE06's scale, with no like correction to the defect's levels": {"known_error": "G₀W₀'s edges aren't shown to be better than the hybrids'. It has no vertex terms or vibrations, its gap of Si is 1.41 eV, or 26% over the 1.12 measured at room temperature, and a start from r²SCAN made seven crystals' gaps 6 to 15% narrower.", "4H-SiC": {"valence": -0.68, "conduction": 3.01}}}, "lowest held charges as the Fermi level rises through the gap of 4H-SiC": {"HSE06": ["+1", "−1"], "HISS": ["+1", "−1"], "TASK": ["+1", "−1"], "r²SCAN": ["+1", "−1"]}, "charge_transition_levels": [{"charges": "+1/0", "eV": {"HSE06": 3.57, "HISS": 3.87, "TASK": 3.6, "r²SCAN": 2.96}, "against 4H-SiC": {"over the conduction edge": ["HSE06", "HISS", "TASK", "r²SCAN"]}, "in_HSE06": {"both_charges_can_be_the_lowest": false, "mass_weighted_distortion_angstrom_root_u": 10.5, "note": "The two charges differ in their bonds, so the distortion and any relaxation energy include that rebonding, which may have a barrier.", "from the edges of 4H-SiC, eV": {"over_valence": 3.57, "under_conduction": -0.44}, "from the edges of amorphous SiO₂, eV": {"over_valence": 6.12, "under_conduction": 1.36}, "at the fixed atoms of charge 0": {"vertical_level_eV": 0.83, "relaxation_energy_eV": 2.74}, "eV in a cell of twice the area": 3.56}}, {"charges": "+1/−1", "eV": {"HSE06": 2.66, "HISS": 3.01, "TASK": 2.3, "r²SCAN": 2.16}, "against 4H-SiC": {"in the gap": ["HSE06", "HISS", "TASK", "r²SCAN"]}, "in_HSE06": {"both_charges_can_be_the_lowest": true, "mass_weighted_distortion_angstrom_root_u": 5.8, "note": "The two charges differ in their bonds, so the distortion and any relaxation energy include that rebonding, which may have a barrier.", "from the edges of 4H-SiC, eV": {"over_valence": 2.66, "under_conduction": 0.47}, "from the edges of amorphous SiO₂, eV": {"over_valence": 5.2, "under_conduction": 2.27}, "eV in a cell of twice the area": 2.67}}, {"charges": "0/−1", "eV": {"HSE06": 1.75, "HISS": 2.15, "TASK": 0.99, "r²SCAN": 1.35}, "against 4H-SiC": {"in the gap": ["HSE06", "HISS", "TASK", "r²SCAN"]}, "in_HSE06": {"both_charges_can_be_the_lowest": false, "mass_weighted_distortion_angstrom_root_u": 8.0, "note": "The two charges differ in their bonds, so the distortion and any relaxation energy include that rebonding, which may have a barrier.", "from the edges of 4H-SiC, eV": {"over_valence": 1.75, "under_conduction": 1.38}, "from the edges of amorphous SiO₂, eV": {"over_valence": 4.29, "under_conduction": 3.18}, "at the fixed atoms of charge 0": {"vertical_level_eV": 3.56, "relaxation_energy_eV": 1.81}, "at the fixed atoms of charge −1": {"vertical_level_eV": -0.18, "relaxation_energy_eV": 1.93}, "eV in a cell of twice the area": 1.77}}], "U = E(q+1) + E(q−1) − 2E(q), in eV, by q": {"0": {"HSE06": -1.82, "HISS": -1.72, "TASK": -2.61, "r²SCAN": -1.61}}, "charge_states": [{"charge": "+1", "formation_energy_eV": {"HSE06": -1.47, "HISS": -1.78, "r²SCAN": -1.0}, "in_HSE06": {"net_spin_moment_mu_B": 0, "atoms": [{"atom": "H252", "bonds_angstrom": {"N146": 1.026}, "iao_charge": 0.34}], "new_bonds_angstrom": {"N146–H252": 1.03}, "largest_move_of_a_host_atom_angstrom": {"within 5 Å": 0.12, "beyond": 0.04}, "included_correction_for_periodic_images_eV": 0.08, "near_atoms_angstrom": {"O230": [0.16, 1.5, -0.5], "Si186": [0.24, 1.6, 1.15], "O246": [-1.27, -1.25, -0.86], "H252": [1.19, -0.96, -1.39], "O234": [-0.9, 0.79, 1.99], "O247": [1.64, 1.01, 1.69], "Si147": [-0.37, 1.96, -2.0], "Si159": [-2.03, -0.55, -2.15], "N146": [1.68, -1.23, -2.25], "Si174": [-1.0, -2.87, -0.66], "N160": [-1.95, 1.21, -2.23], "O214": [0.62, -3.18, -0.86], "O224": [-3.21, 0.96, 1.04], "O231": [0.14, 3.15, 1.54], "H161": [2.87, 1.68, -1.18], "O194": [-1.41, -3.29, 0.83], "O205": [3.13, -1.05, 1.91]}}, "change of HSE06's formation energy in a cell of twice the area, eV": 0.0, "higher_forms_without_the_electronic_search": {"r²SCAN": [{"eV_higher": 0.95, "net_spin_moment_mu_B": 0, "new_bonds_angstrom": {"O246–H252": 0.98}}, {"eV_higher": 1.19, "net_spin_moment_mu_B": 0, "new_bonds_angstrom": {"O230–H252": 1.0}}, {"eV_higher": 3.34, "net_spin_moment_mu_B": 0, "new_bonds_angstrom": {"Si174–H252": 1.46}, "broken_bonds_angstrom": {"C158–Si174": 3.45}}]}}, {"charge": "0", "formation_energy_eV": {"HSE06": 2.11, "HISS": 2.09, "r²SCAN": 1.96}, "in_HSE06": {"net_spin_moment_mu_B": 1, "atoms": [{"atom": "H252", "bonds_angstrom": {"O230": 0.966}, "iao_charge": 0.4}, {"atom": "Si147", "bonds_angstrom": {"N148": 1.774, "N160": 1.791, "C134": 1.903}, "bond_angles_degrees": [105.4, 107.3, 113.6], "iao_charge": 0.97, "iao_charge_in_the_clean_stack": 1.47}, {"atom": "O230", "bonds_angstrom": {"H252": 0.966, "Si186": 1.611}, "bond_angles_degrees": [118.7], "iao_charge": -0.85, "iao_charge_in_the_clean_stack": -0.89}], "new_bonds_angstrom": {"O230–H252": 0.97}, "broken_bonds_angstrom": {"Si147–O230": 3.01}, "largest_move_of_a_host_atom_angstrom": {"within 5 Å": 1.31, "beyond": 0.68}, "hirshfeld_spins": {"Si147": 0.56}, "hyperfine_couplings_MHz": [{"atom": "Si147", "isotope": "Si-29", "isotropic": -955.0, "principal_values": [-1083.9, -890.8, -890.3]}, {"atom": "C134", "isotope": "C-13", "isotropic": 51.9, "principal_values": [44.2, 44.6, 67.0]}, {"atom": "O230", "isotope": "O-17", "isotropic": -45.8, "principal_values": [-58.5, -39.5, -39.4]}, {"atom": "N148", "isotope": "N-14", "isotropic": 30.5, "principal_values": [26.9, 27.4, 37.3]}], "localised_orbitals": [{"eV": 1.18, "spin": "up", "filling": 1.0, "share_on_the_near_atoms": 0.64, "largest_shares": {"Si147": 0.44, "N148": 0.1, "C134": 0.1, "N160": 0.07}}], "included_correction_for_periodic_images_eV": 0.0, "near_atoms_angstrom": {"H252": [0.0, 0.0, 0.0], "O230": [0.63, 0.66, 0.32], "O246": [-1.27, -1.19, -0.89], "Si186": [0.36, 1.38, 1.73], "O234": [-0.93, 0.71, 2.43], "Si147": [-0.34, 2.02, -2.18], "Si159": [-2.01, -0.51, -2.21], "Si174": [-0.98, -2.82, -0.72], "N146": [1.71, -1.23, -2.4], "N160": [-1.95, 1.24, -2.31], "O247": [1.68, 1.19, 2.65], "O214": [0.62, -3.17, -0.9], "O231": [0.16, 2.97, 1.61], "O224": [-3.19, 0.92, 1.14], "H161": [2.81, 1.7, -1.25], "O205": [2.96, -0.95, 1.77], "O194": [-1.44, -3.2, 0.78], "C134": [0.67, 1.34, -3.64], "N148": [-0.39, 3.79, -2.36]}}, "change of HSE06's formation energy in a cell of twice the area, eV": -0.01, "higher_forms_without_the_electronic_search": {"HSE06": [{"eV_higher": 0.05, "net_spin_moment_mu_B": 1, "new_bonds_angstrom": {"Si174–H252": 1.46}, "broken_bonds_angstrom": {"C158–Si174": 3.36}}], "r²SCAN": [{"eV_higher": 0.19, "net_spin_moment_mu_B": 1, "new_bonds_angstrom": {"O230–H252": 0.97}, "broken_bonds_angstrom": {"Si147–O230": 3.01}}, {"eV_higher": 0.36, "net_spin_moment_mu_B": 1}, {"eV_higher": 0.86, "net_spin_moment_mu_B": 1, "new_bonds_angstrom": {"O246–H252": 0.97}}]}}, {"charge": "−1", "formation_energy_eV": {"HSE06": 3.86, "HISS": 4.24, "r²SCAN": 3.32}, "in_HSE06": {"net_spin_moment_mu_B": 0, "atoms": [{"atom": "H252", "bonds_angstrom": {"Si186": 1.496}, "iao_charge": -0.24}], "new_bonds_angstrom": {"Si186–H252": 1.5}, "largest_move_of_a_host_atom_angstrom": {"within 5 Å": 0.55, "beyond": 0.26}, "localised_orbitals": [{"eV": 0.21, "spin": "both", "filling": 1.0, "share_on_the_near_atoms": 0.9, "largest_shares": {"H252": 0.45, "O247": 0.14, "O230": 0.13, "O234": 0.07}}], "included_correction_for_periodic_images_eV": 0.15, "near_atoms_angstrom": {"H252": [0.7, -0.11, 0.7], "O230": [0.19, 1.66, -0.56], "Si186": [0.37, 1.27, 1.16], "O246": [-1.33, -1.24, -0.88], "O234": [-0.89, 0.73, 2.16], "Si147": [-0.35, 2.0, -2.01], "Si159": [-2.02, -0.52, -2.17], "Si174": [-0.98, -2.83, -0.68], "O247": [1.78, 1.33, 2.15], "N146": [1.72, -1.25, -2.38], "N160": [-1.94, 1.23, -2.27], "O231": [0.08, 2.93, 1.52], "O214": [0.61, -3.19, -0.89], "O224": [-3.21, 0.93, 1.07], "H161": [2.83, 1.68, -1.22], "O205": [3.01, -1.0, 1.78], "O194": [-1.43, -3.26, 0.8]}}, "change of HSE06's formation energy in a cell of twice the area, eV": 0.01, "higher_forms_without_the_electronic_search": {"r²SCAN": [{"eV_higher": 0.28, "net_spin_moment_mu_B": 0, "new_bonds_angstrom": {"Si147–H252": 1.68, "Si159–H252": 1.76}}, {"eV_higher": 0.36, "net_spin_moment_mu_B": 0, "new_bonds_angstrom": {"Si145–H252": 1.47}}, {"eV_higher": 0.47, "net_spin_moment_mu_B": 0, "new_bonds_angstrom": {"Si153–H252": 1.51}, "broken_bonds_angstrom": {"C132–Si153": 2.3}}, {"eV_higher": 0.9, "net_spin_moment_mu_B": 0, "new_bonds_angstrom": {"O230–H252": 1.07}, "broken_bonds_angstrom": {"Si147–O230": 3.01}}, {"eV_higher": 1.57, "net_spin_moment_mu_B": 0, "new_bonds_angstrom": {"N146–H252": 1.02}, "broken_bonds_angstrom": {"Si133–N146": 2.7}}]}}], "agreement_of_the_functionals": {"formation_energies_of_one_sign": "3 of 3"}, "run_times": ["r²SCAN relaxation in our DFT code, 13 runs (251 to 252 atoms): 35 to 290 s each on 16 vCPUs (AMD EPYC, Intel Xeon).", "search of the defect's forms with the learned potential PET-MAD, 2 runs (252 atoms): 575 to 633 s each on 16 vCPUs (AMD EPYC).", "r²SCAN single point with a search for lower states in our DFT code (251 atoms): 76 s on 16 vCPUs (AMD EPYC).", "r²SCAN rough single points on the proposed forms in our DFT code, 7 runs (252 atoms): 37 to 127 s each on 16 vCPUs (AMD EPYC, AMD EPYC 9R45, Intel Xeon).", "r²SCAN relaxation in our DFT code, 20 runs (251 to 252 atoms): 10 to 22 s each on one H100.", "relaxations with a learned potential, and not DFT, 6 runs (252 atoms): 7 to 15 s each on one shared H100.", "r²SCAN single point with a search for lower states in our DFT code, 5 runs (252 atoms): 12 to 22 s each on one H100.", "HSE06 relaxation in our DFT code (251 atoms): 246 s on 16 vCPUs (AMD EPYC).", "HSE06 single point with a search for lower states in our DFT code (251 atoms): 25 s on one H200.", "HSE06 relaxation in our DFT code, 8 runs (252 to 503 atoms): 15 to 61 s each on one H100.", "HSE06 single point with a search for lower states in our DFT code, 6 runs (252 atoms): 27 to 49 s each on one H100.", "HISS single point with a search for lower states in our DFT code, 3 runs (252 atoms): 41 to 65 s each on one H100.", "HISS single point with a search for lower states in our DFT code (251 atoms): 45 s on one H200.", "TASK single point with a search for lower states in our DFT code, 3 runs (252 atoms): 10 to 12 s each on one H100.", "TASK single point with a search for lower states in our DFT code (251 atoms): 71 s on 16 vCPUs (AMD EPYC).", "HSE06 relaxation in our DFT code (502 atoms): 31 s on one H200."]}